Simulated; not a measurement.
{"formula": "NH4Co(HCO2)Cl2", "space_group": "C2/c", "property": "band gap", "method": {"name": "HSE06, without phonons or spin–orbit coupling", "program": "dft", "known_error": "In our tests on 44 magnetic insulators of 3d metals, HSE06 missed the measured gap, mostly an edge of absorption, by 0.7 eV on average, and was usually too wide."}, "notes": ["Excitations within a partly filled d shell can absorb light far below this gap.", "Coordinates of k are in the reciprocal axes of the conventional cell.", "The remaining notes are on the crystal's structure and ground state.", "r²SCAN+U+rVV10 can choose the wrong magnetic order, or give one to a crystal that really has none."], "structure": {"cell": {"a": 7.564, "b": 11.293, "c": 6.82, "beta": 108.15}, "sites": [["N", "4e", 0, 0.3223, 0.25], ["H", "4e", 0, 0.6767, 0.25], ["H", "8f", 0.0191, 0.2698, 0.3797], ["H", "8f", 0.1127, 0.3763, 0.2677], ["Co", "4a", 0, 0, 0], ["C", "4e", 0, 0.7739, 0.25], ["O", "8f", 0.0137, 0.1762, 0.5901], ["Cl", "8f", 0.2347, 0.0443, 0.3315]], "relaxed_in": "r²SCAN+U+rVV10 (U = 2.3 eV on Co)", "starting_structure": "a calculated one from the Materials Project"}, "values": {"band_gap_eV": 4.48, "gap_type": "indirect", "valence_top_at": "zone-boundary point k = (0, 1, 0)", "conduction_bottom_at": "zone-boundary point k = (0.5, 0.5, −0.5)", "least_direct_gap_eV": 4.53, "least_direct_gap_at": "zone-boundary point k = (0.5, 0.5, 0)", "sizes_of_the_largest_moments_within_atomic_spheres_μB": {"Co": 2.6}}, "ground_state": {"method": "r²SCAN+U+rVV10", "program": "dft", "energy_above_hull_meV_per_atom": 51, "band_gap_eV": 3.36, "magnetic_order": "antiferromagnetic"}, "run_times": {"this_property": ["HSE06 single point with band energies (24 atoms, 3×3×3 k-mesh, bands at 7 k-points, spin-polarised): 74 s on 16 vCPUs (AMD EPYC)."]}}